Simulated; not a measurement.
{"formula": "SiC", "space_group": "R3m", "property": "point defect", "of": {"defect": "interstitial Li"}, "method": {"name": "r²SCAN supercell at one k-point, searched from several starting structures in PBEsol, corrected for its size, and set against HSE06's band edges", "program": "VASP 6.6.1, with our DFT code for the band edges and the permittivity, and pydefect 0.10.1 for the correction", "known_error": "This sort of defect wasn't checked systematically, but donors' levels deeper than 0.1 eV were 0.4 eV from measured ones on average, and anion vacancies' 0.6 eV; formation energies were 0.5 eV off for Schottky and Frenkel pairs, nearly all in halides, and a like calculation of neutral oxygen vacancies was 0.8 eV off."}, "notes": ["Charges from +1 to −1 were calculated, in a supercell of 120 atoms whose images lie 10.7 Å apart. There, at one mean-value k-point, away from Γ, VASP relaxed eight defect structures with PBEsol, and then, with r²SCAN, the best at each charge that the defect held. A relaxation stops, often at its first step in the second functional, once it is predicted to gain under 4 meV more in the first or 8 meV in the second, and that gain is counted. One that runs out of steps may have up to 50 meV left. The size correction (after Kumagai and Oba) uses a static permittivity of 9.8 to 10.3 by axis.", "Only its likeliest places were calculated, so a lower one may have been missed. Only the nearest neighbours are listed, so longer bonds may be left out. HSE06 often makes so wide a gap too narrow, by a few tenths of an eV or, in the widest, by over 2 eV, so levels may lie further from one edge or both than is given, and one just inside the true gap may be missed. The edges' error also passes into the formation energies of charged states, and of those with a shallow or localised carrier.", "The remaining notes are on the crystal's structure and ground state.", "The gap in r²SCAN is typically 20 to 30% too narrow, by our tests."], "caution": "The crystal's structure or ground state is in some doubt; see the notes after the results.", "structure": {"cell": {"a": 3.078, "c": 37.775}, "sites": [["Si", "3a", 0, 0, 0], ["Si", "3a", 0, 0, 0.1334], ["Si", "3a", 0, 0, 0.2668], ["Si", "3a", 0, 0, 0.5334], ["Si", "3a", 0, 0, 0.7334], ["C", "3a", 0, 0, 0.05], ["C", "3a", 0, 0, 0.1833], ["C", "3a", 0, 0, 0.3167], ["C", "3a", 0, 0, 0.5835], ["C", "3a", 0, 0, 0.7835]], "relaxed_in": "r²SCAN", "starting_structure": "a calculated one from the Materials Project"}, "values": {"host_band_gap_eV": 2.85, "stable_charges": [1, 0], "transition_levels": [{"charges": "+1/0", "above_valence_band_eV": 2.81, "below_conduction_band_eV": 0.05, "kind": "shallow donor"}], "formation_energy_with_fermi_level_at_valence_band_top_eV": {"+1": -0.14, "0": 2.67}, "formation_energy_with_fermi_level_in_mid_gap_eV": 1.29, "growth_for_these_energies": {"favours_the_defect": "most", "chemical_potentials_from_elements_at_0_K_eV": {"Li": -0.17}, "in_equilibrium_with": ["solid Li₄C₃ from OQMD", "solid Li₁₃Si₄ from the Materials Project"]}}, "ground_state": {"method": "r²SCAN", "program": "our DFT code", "energy_above_hull_meV_per_atom": 0, "magnetic_order": "none"}, "notes_on_the_results": {"notes": ["Aligned by the mean electrostatic potential, HSE06's valence-band top lies 0.49 eV below r²SCAN's, and its conduction-band bottom 0.03 eV above r²SCAN's, whose gap is 2.34 eV with the supercell's settings. Unless it is said below, a deep level stays put while those edges move, so its depth changes by that edge's shift.", "The level (+1/0) is shallow: no deeper state of its electron was found by a search that began in PBEsol, and a hydrogen-like model with a calculated band mass of 0.36 free-electron masses binds it by roughly 0.049 eV.", "At a charge of +1, it has 4 C at 1.89 Å and 6 Si at 2.26 Å.", "From its element at 0 K, whatever else that would form, it costs 0.17 eV less.", "With the Fermi level less than 0.14 eV above the valence-band top its energy is below zero, so it would form until it had pushed the Fermi level back.", "The remaining notes are on the crystal's structure and ground state.", "Another structure of this formula is level with the crystal within the error of its estimate. The estimate rests on a stored DFT result in VASP's r²SCAN, shifted by a fit to the scale of our DFT code's r²SCAN. Only the shift depends on a structure that a learned potential relaxed."]}, "run_times": {"this_property": ["Our DFT code, r²SCAN single point (10 atoms, 121 k-points): 5 s on 4 vCPUs (AMD EPYC).", "Our DFT code, HSE06 single point with band energies (10 atoms, 121 k-points, bands at 2 k-points): 2.6 min on 16 vCPUs (AMD EPYC).", "Our DFT code, r²SCAN single point with band energies (10 atoms, 200 k-points, bands at 4 k-points): 7 s on 4 vCPUs (AMD EPYC).", "Our DFT code, r²SCAN DFPT Γ-point phonons, permittivity and Born charges with their ground state (10 atoms, 121 k-points, 256-point k-mesh for the density and further k-points of its own for the field's response): 18 s on 16 vCPUs (AMD EPYC).", "pydefect, finite-size charge corrections, 8 runs: 2 to 3 s each on 4 vCPUs (Intel Xeon), summing to 17 s.", "Its runs, timed or not, include those on the perfect crystal, and any on an element, but not those behind its hull of competing phases."]}}